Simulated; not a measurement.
{"material": "amorphous SiO₂/largely crystalline HfO₂ with an oxide layer of 50% Be and 50% Mg", "family": "dipole layers between amorphous silica and largely crystalline hafnia", "design": {"dopant": "Mg", "codopant": "Be", "share": 50}, "added_cations_1e14_per_cm2": {"Be": 3.63, "Mg": 3.63}, "method": "Learned potentials made this structure. NEP89 quenched the two films, and PET-MAD relaxed them, and then, with every mass set to 25 u, melted the middle of the stack at 5000 K, held it at 3200 K for 4.5 ps, cooled it to 1400 K in 9 ps and then to 100 K, and relaxed it. r²SCAN at 500 eV (PAW, Γ point, dipole correction) then relaxed it for up to 12 steps, towards 0.12 eV/Å. Atoms tagged 0 stayed where the potentials put them, and those tagged 2 moved as one body. The undoped stacks' and crystalline oxides' values were calculated beforehand in the DFT code, with the same PAW files. A threshold shift is the vacuum step of a blank, which is the same stack with a layer of HfO₂, less this stack's.", "check_against_measurements": "This method missed its check: for six elements, differences between mean shifts were 0.32 V off, where 0.25 was allowed and predicting no change gives 0.44. That supports a large change's direction, and not its size. The other quantities are unchecked. No measured shift was compared for Be.", "limits": "There is no silicon channel, gate metal or fixed charge, and the layer was put at the interface by hand. The potentials have no explicit long-range electrostatics. PET-MAD's energies favour large dipoles more than r²SCAN's do, so it probably exaggerates differences between layers. The slab's free faces can set its gap. The melt's height is fixed by an assumed volume for each oxide, which the added thickness mostly repeats.", "note": "This is one small glass. Its step scatters from glass to glass by 0.6 to 1.2 V, depending on the layer, so only the mean of many is a prediction. A state's shares are as the DFT code divides it among the atoms, and another division would give other shares.", "zero_of_the_shifts": "The blank only adds HfO₂ to HfO₂, which should shift nothing, yet its vacuum step lies 0.26 ± 0.05 V from that of the stack with no layer, for an unknown cause. So the zero of these shifts is unsure by about that much, and those from the blank were mostly more negative than the measured ones. This layer's mean shift is negative from the blank and positive from the stack with no layer, so the calculation doesn't show which way it moves a threshold.", "threshold_shift_of_all_cells_V": {"mean": -0.134, "standard_error": 0.073, "cells": 125, "mean_from_the_stack_with_no_layer": 0.137}, "r2SCAN": {"vacuum_step_hafnia_less_silica_eV": -0.75, "slab_gap_eV": 4.1, "highest_filled_state_shares": {"Si": 0.0, "O": 0.94, "Hf": 0.04, "Mg": 0.01, "Be": 0.0}, "lowest_empty_state_shares": {"Si": 0.01, "O": 0.4, "Hf": 0.59, "Mg": 0.0, "Be": 0.0}, "threshold_shift_V": -0.876, "largest_force_left_eV_per_angstrom": 0.091, "dopants": {"Be": {"effective_coordination_number": 3.26, "oxygen_bond_angstrom": 1.58, "share_of_its_oxygens_on_Si": 0.38, "share_of_its_oxygens_on_Hf": 0.77}, "Mg": {"effective_coordination_number": 4.83, "oxygen_bond_angstrom": 2.076, "share_of_its_oxygens_on_Si": 0.56, "share_of_its_oxygens_on_Hf": 0.72}}, "Si_O_Si_bridges": 38, "oxygens_on_one_Si": 20, "O_O_bonds": 0}, "structure_from_the_learned_potentials": {"cell_angstrom": [10.5, 10.5, 28.0], "elements": "Si Si O O Si O O Si O Si Si Si O O O O Si Si O O O O Si O O O O O Si O Si O O O O O Si O Si O Si O O O O O O O O O Si O Si Si Si Si O Si O O O O O Si Si O O O O O O Si O O O O O O Hf O O O O O Hf O O Hf O Hf O O Hf O O O Hf Hf O Hf Hf O O Hf O O O O Hf Hf O Hf Hf Hf O O O O Hf O O O O O O O Hf O Hf Hf O O Hf O O O O Hf Hf Hf O Hf O O Mg Be O O O Mg Mg O O Be Be Mg O O Be O", "tags": "1001111011100101110100101010010110101001110001111110100011100001001110101122122121122222211111211212222112122221212111122211111121222121212111221111111111111111", "positions_angstrom": [[4.21, 3.239, 19.136], [10.06, 7.42, 6.367], [2.42, 7.739, 7.505], [3.891, 8.272, 9.845], [2.08, 0.713, 12.359], [0.716, 3.371, 9.653], [8.114, 2.179, 9.7], [6.4, 3.985, 6.913], [6.63, 4.266, 10.748], [9.765, 0.838, 15.541], [7.475, 0.875, 12.462], [7.18, 6.887, 6.06], [9.618, 8.591, 7.418], [3.722, 3.722, 14.839], [2.889, 2.609, 8.429], [0.937, 9.293, 10.014], [10.286, 4.089, 10.773], [7.734, 3.772, 9.612], [6.654, 5.325, 5.97], [0.37, 5.49, 11.361], [2.307, 5.9, 5.709], [6.117, 7.909, 5.33], [5.126, 4.79, 11.13], [0.992, 3.598, 6.903], [4.137, 4.26, 10.023], [8.722, 7.001, 5.501], [10.24, 7.954, 12.062], [6.251, 1.048, 8.477], [8.091, 9.01, 7.783], [4.626, 4.03, 12.446], [3.432, 8.661, 8.355], [2.188, 0.925, 10.728], [2.91, 1.693, 16.554], [0.709, 1.144, 8.35], [9.013, 4.639, 9.96], [4.889, 4.062, 7.482], [10.047, 6.347, 12.482], [2.571, 5.163, 8.184], [4.986, 8.916, 5.955], [2.329, 7.457, 11.598], [1.625, 0.158, 9.364], [1.489, 9.72, 12.548], [0.806, 8.001, 5.462], [0.138, 6.085, 7.127], [6.625, 2.439, 6.332], [7.109, 10.072, 13.424], [6.643, 0.583, 11.084], [9.234, 1.854, 14.404], [1.032, 1.755, 13.07], [8.474, 6.053, 12.702], [3.947, 7.704, 11.36], [2.778, 10.134, 8.348], [1.158, 8.575, 11.47], [1.266, 2.675, 8.238], [3.678, 4.028, 8.549], [6.469, 0.862, 6.852], [4.921, 6.389, 11.319], [4.677, 4.677, 13.925], [4.806, 1.98, 18.361], [7.447, 4.266, 8.112], [7.717, 10.283, 6.796], [4.834, 8.659, 7.561], [3.55, 8.438, 5.268], [7.32, 0.726, 9.635], [1.484, 5.181, 6.958], [7.299, 7.582, 7.546], [9.69, 3.286, 12.083], [8.02, 9.779, 9.246], [9.079, 0.604, 12.218], [5.354, 0.035, 5.927], [4.497, 8.754, 12.463], [2.321, 7.546, 5.89], [2.529, 5.651, 16.99], [2.22, 0.689, 19.067], [3.719, 4.327, 22.681], [6.164, 7.821, 22.728], [7.58, 0.89, 19.086], [6.484, 6.069, 20.916], [7.601, 0.821, 21.196], [0.406, 6.021, 13.844], [3.763, 6.066, 20.72], [8.919, 7.864, 14.742], [8.016, 2.979, 16.807], [9.018, 9.569, 20.72], [7.602, 4.32, 21.202], [8.972, 7.821, 22.677], [3.718, 0.822, 22.672], [2.352, 7.818, 21.198], [6.159, 0.817, 22.721], [8.665, 2.571, 18.574], [1.526, 7.718, 19.066], [5.959, 9.582, 17.384], [7.496, 6.446, 14.84], [2.603, 3.752, 18.928], [8.966, 0.823, 22.673], [9.647, 8.89, 17.776], [10.433, 8.217, 16.008], [10.266, 6.069, 22.305], [5.14, 4.501, 19.031], [2.353, 4.32, 21.202], [5.017, 9.567, 22.3], [6.483, 2.571, 20.914], [1.238, 9.57, 20.918], [2.259, 2.309, 14.764], [5.578, 0.931, 15.322], [6.163, 4.316, 22.732], [8.468, 0.384, 16.442], [9.011, 2.574, 20.72], [5.015, 6.068, 22.308], [2.349, 0.821, 21.201], [3.762, 2.577, 20.722], [4.613, 0.602, 16.959], [7.604, 7.819, 21.202], [1.333, 2.193, 17.983], [1.234, 6.068, 20.911], [10.412, 6.324, 16.934], [3.98, 9.343, 15.845], [5.081, 7.067, 17.468], [7.779, 9.646, 18.169], [8.97, 4.327, 22.678], [3.766, 9.567, 20.716], [1.232, 2.57, 20.911], [1.524, 9.472, 16.963], [7.373, 7.824, 19.068], [0.026, 3.851, 18.163], [10.271, 1.088, 18.605], [0.784, 9.648, 18.778], [7.483, 6.054, 16.765], [10.265, 9.568, 22.307], [6.364, 6.079, 18.488], [0.914, 7.817, 22.728], [0.908, 0.821, 22.73], [5.014, 2.57, 22.307], [6.057, 8.036, 15.044], [0.913, 4.317, 22.728], [7.82, 4.361, 19.079], [3.722, 7.82, 22.67], [1.194, 5.805, 18.339], [10.264, 2.57, 22.305], [2.221, 5.785, 15.062], [10.327, 9.979, 14.846], [5.245, 9.604, 14.101], [6.488, 9.568, 20.908], [9.012, 6.071, 20.72], [9.145, 9.356, 13.341], [5.328, 8.259, 16.573], [0.556, 1.663, 16.134], [3.863, 6.08, 14.023], [6.256, 4.908, 14.196], [7.343, 1.957, 15.248], [8.964, 4.759, 16.866], [3.297, 0.934, 13.432], [1.12, 3.997, 14.952], [2.546, 8.851, 16.019], [10.315, 4.696, 14.489], [7.932, 4.051, 13.024], [8.863, 4.748, 14.862], [1.797, 7.759, 15.24], [9.9, 1.874, 12.892], [7.064, 2.26, 13.161]]}, "structure_after_r2SCAN": {"cell_angstrom": [10.5, 10.5, 28.0], "elements": "Si Si O O Si O O Si O Si Si Si O O O O Si Si O O O O Si O O O O O Si O Si O O O O O Si O Si O Si O O O O O O O O O Si O Si Si Si Si O Si O O O O O Si Si O O O O O O Si O O O O O O Hf O O O O O Hf O O Hf O Hf O O Hf O O O Hf Hf O Hf Hf O O Hf O O O O Hf Hf O Hf Hf Hf O O O O Hf O O O O O O O Hf O Hf Hf O O Hf O O O O Hf Hf Hf O Hf O O Mg Be O O O Mg Mg O O Be Be Mg O O Be O", "tags": "1001111011100101110100101010010110101001110001111110100011100001001110101122122121122222211111211212222112122221212111122211111121222121212111221111111111111111", "positions_angstrom": [[4.737, 3.051, 19.065], [10.06, 7.42, 6.367], [2.42, 7.739, 7.505], [3.941, 8.299, 9.837], [2.265, 0.724, 12.302], [0.756, 3.371, 9.64], [8.195, 2.153, 9.616], [6.4, 3.985, 6.913], [6.673, 4.188, 10.684], [10.127, 0.728, 15.513], [7.692, 0.811, 12.446], [7.18, 6.887, 6.06], [9.618, 8.591, 7.418], [4.01, 3.668, 14.841], [2.889, 2.609, 8.429], [1.003, 9.283, 10.03], [10.353, 4.087, 10.768], [7.797, 3.742, 9.584], [6.654, 5.325, 5.97], [0.472, 5.49, 11.295], [2.307, 5.9, 5.709], [6.117, 7.909, 5.33], [5.197, 4.746, 11.08], [0.992, 3.598, 6.903], [4.137, 4.209, 10.034], [8.722, 7.001, 5.501], [10.422, 7.938, 12.101], [6.251, 1.048, 8.477], [8.091, 9.01, 7.783], [4.792, 4.01, 12.437], [3.432, 8.661, 8.355], [2.273, 0.944, 10.672], [3.299, 1.595, 16.475], [0.709, 1.144, 8.35], [9.059, 4.616, 9.969], [4.889, 4.062, 7.482], [10.244, 6.324, 12.492], [2.571, 5.163, 8.184], [4.986, 8.916, 5.955], [2.468, 7.421, 11.6], [1.64, 0.165, 9.361], [1.728, 9.713, 12.505], [0.806, 8.001, 5.462], [0.138, 6.085, 7.127], [6.625, 2.439, 6.332], [7.373, 9.956, 13.361], [6.774, 0.61, 11.103], [9.515, 1.71, 14.393], [1.232, 1.747, 13.033], [8.674, 6.016, 12.737], [4.078, 7.674, 11.332], [2.778, 10.134, 8.348], [1.318, 8.562, 11.47], [1.266, 2.675, 8.238], [3.678, 4.028, 8.549], [6.469, 0.862, 6.852], [5.03, 6.351, 11.214], [4.942, 4.627, 13.919], [5.314, 1.796, 18.272], [7.447, 4.266, 8.112], [7.717, 10.283, 6.796], [4.834, 8.659, 7.561], [3.55, 8.438, 5.268], [7.356, 0.729, 9.615], [1.484, 5.181, 6.958], [7.299, 7.582, 7.546], [9.835, 3.259, 12.083], [8.021, 9.766, 9.238], [9.29, 0.566, 12.16], [5.354, 0.035, 5.927], [4.708, 8.668, 12.443], [2.321, 7.546, 5.89], [2.907, 5.523, 16.954], [2.745, 0.498, 18.979], [4.307, 4.16, 22.617], [6.752, 7.655, 22.664], [8.097, 0.73, 19.044], [7.072, 5.903, 20.852], [8.189, 0.655, 21.132], [0.659, 5.948, 13.793], [4.351, 5.9, 20.656], [9.199, 7.794, 14.772], [8.452, 2.817, 16.777], [9.606, 9.402, 20.655], [8.189, 4.154, 21.138], [9.56, 7.655, 22.613], [4.306, 0.656, 22.607], [2.94, 7.652, 21.134], [6.747, 0.65, 22.657], [9.164, 2.421, 18.52], [1.958, 7.565, 19.007], [6.331, 9.432, 17.35], [7.814, 6.342, 14.828], [3.143, 3.548, 18.867], [9.553, 0.657, 22.609], [10.044, 8.749, 17.77], [10.765, 8.116, 15.988], [10.854, 5.902, 22.241], [5.676, 4.301, 18.99], [2.94, 4.154, 21.138], [5.605, 9.401, 22.236], [7.071, 2.405, 20.85], [1.826, 9.403, 20.854], [2.558, 2.234, 14.717], [5.885, 0.733, 15.294], [6.751, 4.15, 22.668], [8.845, 0.224, 16.423], [9.599, 2.408, 20.656], [5.603, 5.901, 22.244], [2.937, 0.655, 21.136], [4.35, 2.411, 20.658], [4.92, 0.405, 16.935], [8.192, 7.652, 21.138], [1.817, 2.034, 17.951], [1.821, 5.902, 20.847], [10.812, 6.184, 16.867], [4.304, 9.164, 15.818], [5.494, 6.928, 17.502], [8.164, 9.501, 18.111], [9.558, 4.16, 22.614], [4.353, 9.4, 20.652], [1.82, 2.403, 20.847], [1.873, 9.357, 16.918], [7.851, 7.668, 19.022], [0.513, 3.696, 18.12], [10.767, 0.934, 18.573], [1.207, 9.496, 18.766], [7.873, 5.91, 16.739], [10.852, 9.402, 22.243], [6.81, 5.943, 18.481], [1.502, 7.651, 22.664], [1.496, 0.655, 22.665], [5.602, 2.403, 22.243], [6.377, 7.889, 15.03], [1.5, 4.151, 22.664], [8.361, 4.227, 19.021], [4.309, 7.654, 22.606], [1.577, 5.671, 18.299], [10.851, 2.404, 22.241], [2.499, 5.678, 15.05], [10.672, 9.867, 14.802], [5.545, 9.432, 14.09], [7.076, 9.402, 20.844], [9.599, 5.905, 20.655], [9.375, 9.316, 13.369], [5.695, 8.107, 16.58], [0.922, 1.555, 16.09], [4.144, 6.036, 14.029], [6.527, 4.828, 14.158], [7.659, 1.8, 15.274], [9.352, 4.617, 16.823], [3.52, 0.952, 13.326], [1.404, 3.907, 14.873], [2.864, 8.717, 15.97], [10.607, 4.597, 14.406], [8.142, 3.969, 13.077], [9.165, 4.616, 14.816], [2.108, 7.648, 15.188], [10.111, 1.822, 12.876], [7.306, 2.169, 13.21]]}, "run_times": ["melt and quench of 2 cells with the learned potential PET-MAD, 64 runs (160 atoms): 2,148 to 7,943 s each on 4 vCPUs (AMD EPYC, Intel Xeon).", "r²SCAN relaxation, 126 runs (160 atoms): 101 to 791 s each on 16 vCPUs (AMD EPYC, Intel Xeon).", "HSE06 single point, 4 runs (160 atoms): 426 to 880 s each on 16 vCPUs (AMD EPYC, Intel Xeon)."]}